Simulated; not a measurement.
{"formula": "Tl3Pm2AcTe6", "space_group": "C2/m", "property": "refractive index and optical absorption", "method": {"name": "r²SCAN+rVV10 by independent particles, moved to HSE06's gap, without excitons, local fields, phonons or spin–orbit coupling", "program": "our DFT code", "known_error": "We have no test with 4f electrons held in the core, and in our tests on 54 other crystals with direct gaps over 1.2 eV, it missed the refractive index measured below the gap by 3% on average."}, "notes": ["If p, d or f levels of Tl and Te form a band edge, spin–orbit coupling mixes them, which can brighten a weak or forbidden transition, though not one that parity forbids. The 4f electrons of Pm are held in the core, so every transition from or to them is missing, and the real crystal can absorb light below these onsets.", "The onsets share the error of HSE06's gap. In our tests on six semiconductors with 4f electrons in the core, HSE06's gap was narrower than the measured one, mostly an edge of absorption, by 0.35 eV on average and by up to 0.6.", "Coordinates of k are in the reciprocal axes of the conventional cell.", "The remaining notes are on the crystal's structure and ground state.", "Pm is calculated as trivalent, with its 4f electrons held in the core, so their moment and levels are left out. Its PAW file is pslibrary's, regenerated with an added f projector that was set by agreement with VASP.", "Without spin–orbit coupling, a narrow gap in r²SCAN+rVV10 of a compound of Sb, Te, Hg or Tl can be too wide as well as too narrow.", "With spin–orbit coupling a gap in r²SCAN+rVV10 is usually too narrow, so it needn't be nearer the real one than the gap without.", "The ground state's values with spin–orbit coupling are our DFT code's without it, plus the changes that VASP finds in r²SCAN, since our DFT code can't add it with our PAW files that hold 4f electrons in the core."], "caution": "Some of these results are doubtful; see the notes after them.", "values": {"refractive_index_at_long_wavelengths": 2.93, "electronic_permittivity": 8.6, "refractive_index_at_589_nm": 3.4, "refractive_index_at_589_nm_by_polarisation": {"along b": 3.4, "at 11° from a": 3.4, "at 29° from c": 3.42}, "birefringence_at_long_wavelengths": 0.02, "birefringence_at_589_nm": 0.021, "abbe_number": null, "onset_of_direct_absorption_at_1_per_μm_eV": 2.29, "onset_above_band_gap_eV": 1.11, "onset_of_direct_absorption_at_10_per_μm_eV": 2.85, "direct_absorption_at_589_nm_per_μm": 0.019, "efficiency_of_an_ideal_solar_cell_0.5_μm_thick_by_direct_absorption_percent": 7.3}, "structure": {"cell": {"a": 7.967, "b": 13.785, "c": 8.481, "beta": 108.23}, "sites": [["Tl", "2a", 0, 0, 0], ["Tl", "4g", 0, 0.3372, 0], ["Pm", "4h", 0, 0.1672, 0.5], ["Ac", "2d", 0, 0.5, 0.5], ["Te", "4i", 0.2272, 0, 0.7225], ["Te", "8j", 0.249, 0.3267, 0.7265]], "relaxed_in": "r²SCAN+rVV10", "starting_structure": "a calculated one from the Alexandria database"}, "ground_state": {"method": "r²SCAN+rVV10", "program": "our DFT code", "energy_above_hull_meV_per_atom": 13, "magnetic_order_without_4f_moments": "none"}, "notes_on_the_results": {"notes": ["Every transition is moved up by 0.27 eV, which makes the least direct gap 2.02 eV, as in HSE06. The band gap in HSE06 is 1.19 eV, and without phonons nothing is absorbed between the two.", "The transition across r²SCAN+rVV10's least direct gap, at the zone-boundary point k = (0, 0, 0.5), is weak: its Kane energy 2|p|²/m is 0.01 eV, as a mean over polarisations. That is summed over the 2 transitions within about 0.03 eV of the lowest. The first transition at that point whose mean Kane energy is 1 eV or more lies 0.96 eV higher.", "The polarisations' onsets lie close together: their spread, from where one reaches 1 per μm to where all do, is 0.06 eV.", "Up to 9 eV, the mean ε₂, smoothed by 0.1 eV, has peaks of 13 at 3.2 eV and 17 at 4.4 eV.", "Light of 589 nm lies above the direct gap, so the index there is the real part of a complex one, which we haven't tested and which can change fast with the wavelength. The mean index rises by 0.5090 from 656 to 486 nm, for an Abbe number of 4.7, which doesn't count, since the crystal absorbs at or near those wavelengths.", "Sunlight (AM1.5G) offers 40.6 mA/cm² above the band gap of 1.19 eV, of which a film 500 nm thick on a mirror, with no reflection at its front, absorbs 9.3 by direct transitions. With only the radiative loss of a perfect absorber with that gap, a film's efficiency would be 7.3%. With so indirect a gap a real film also absorbs with a phonon's help, as silicon does, and could be far more efficient.", "Spin–orbit coupling, which is left out, narrows the least direct gap by an estimated 0.19 eV, and may move the onsets by as much. The absorption at 589 nm could then be much stronger.", "The remaining notes are on the crystal's structure and ground state.", "The ground state's band edges weren't searched for again with spin–orbit coupling, so its gap with that may be too wide."]}, "run_times": {"this_property": ["Our DFT code, HSE06 single point with band energies (12 atoms, 30 k-points, bands at 5 k-points): 4.8 min on 32 vCPUs (Intel Xeon).", "Our DFT code, r²SCAN+rVV10 single point with independent-particle optics, 2 runs (12 atoms, 36 k-points): 91 s (1 k-point for the optics, 48 empty bands) and 34 min (97 empty bands, k·p interpolation between the k-points) on 4 vCPUs (Intel Xeon).", "Together these used 4.9 vCPU-hours."]}}